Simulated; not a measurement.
{"formula": "Ti5P2", "space_group": "C2/c", "property": "relaxed structure and formation energy", "method": {"name": "r²SCAN", "program": "dft", "known_error": "On compounds other than oxides and halides in our tests, it missed measured formation enthalpies by 0.06 eV per atom and volumes by 1.6% on average. Its competing phases and elements may have used any of our builds. Put on one zero, their energies agreed within 0.13 meV per atom in nine of ten, but about one magnetic run in fifty ended in another state."}, "notes": ["A learned potential took the relaxation's first steps, and DFT finished it. No distortion of lower symmetry was looked for, except any that an order of spins or orbitals brings, so the crystal may be unstable against one.", "The hull is built from a list of measured and predicted phases of these elements, in the same method. Most of those were relaxed by a learned potential and then loosely by DFT, which in a few left the potential's cell as it was.", "In our tests the cohesive energies of 22 transition metals missed by 0.4 eV per atom on average, and a compound carries its elements' errors in proportion.", "The states at the Fermi level are averaged over about 0.1 eV.", "A label such as Ti1 counts that element's sites, in the structure's order.", "The formation energy is relative to ω-Ti (lower in r²SCAN than its usual form) and black P (measured enthalpies usually start from red P or else from white P, which lies higher).", "Our list of phases has no other structure of this formula, so none was compared."], "values": {"formation_energy_eV_per_atom": -0.935, "energy_above_hull_meV_per_atom": 94, "cohesive_energy_eV_per_atom": 5.25, "band_gap_eV": 0.0, "states_at_fermi_level_per_eV_per_atom": 0.75, "unenhanced_sommerfeld_coefficient_mJ_per_K2_per_mol_of_atoms": 1.77, "density_g_per_cm3": 4.66, "volume_Å3_per_atom": 15.33, "magnetic_order": "none", "dimensions_of_bonding": 3, "is_polar": false, "nearest_neighbours_Å": {"Ti–P": 2.45}, "neighbours": {"Ti1": "4 P (2 at 2.45 and 2 at 2.46 Å) and 8 Ti (2 at 2.76, 2 at 2.93 and 4 at 2.98 Å)", "Ti2": "4 P (2 at 2.52, 1 at 2.76 and 1 at 2.88 Å) and 10 Ti at 2.76 to 3.36 Å", "Ti3": "3 P (2 at 2.48 and 1 at 2.51 Å) and 11 Ti at 2.72 to 3.43 Å", "P": "9 Ti at 2.45 to 2.88 Å"}, "lowest_mixture_of_other_formulas": [{"formula": "Ti3P", "space_group": "P4_2/n", "share_of_atoms": 0.571, "formation_energy_eV_per_atom": -0.927, "structure_is_from": "the Materials Project"}, {"formula": "Ti2P", "space_group": "Pnma", "share_of_atoms": 0.429, "formation_energy_eV_per_atom": -1.165, "structure_is_from": "OQMD"}], "energy_above_that_mixture_meV_per_atom": 94}, "structure": {"cell": {"a": 13.046, "b": 5.035, "c": 6.563, "beta": 95.48}, "sites": [["Ti", "4e", 0, 0.1379, 0.25], ["Ti", "8f", 0.0919, 0.3621, 0.9287], ["Ti", "8f", 0.2254, 0.1001, 0.3073], ["P", "8f", 0.1071, 0.1762, 0.5765]], "relaxed_in": "r²SCAN", "before_relaxation": {"source": "a calculated one from the Alexandria database", "space_group": "C2/c", "cell": {"a": 13.069, "b": 5.03, "c": 6.584, "beta": 95.43}, "sites": [["Ti", "4e", 0, 0.1394, 0.25], ["Ti", "8f", 0.092, 0.36, 0.9289], ["Ti", "8f", 0.2256, 0.0986, 0.3077], ["P", "8f", 0.1068, 0.1773, 0.5764]]}}, "notes_on_the_results": {"notes": ["Through its 4 P, Ti1 shares faces with 2 Ti, edges with 6 Ti, and corners with 14 Ti (Ti–P–Ti 74 to 139°). Through its 4 P, Ti2 shares a face with 1 Ti, edges with 5 Ti, and corners with 19 Ti (Ti–P–Ti 72 to 145°). Through its 3 P, Ti3 shares edges with 3 Ti, and corners with 18 Ti (Ti–P–Ti 66 to 145°).", "No lower state came from starting with parallel or opposed spins."]}, "run_times": {"relaxation_and_ground_state": ["The learned potential PET-MAD, first guess at the structure, which DFT may not use (14 atoms): 22 s on 4 vCPUs (AMD EPYC).", "r²SCAN single point, 4 runs (14 atoms): from 32 s (160 k-points, light settings) to 50 s (50 k-points, spin-polarised) on 4 vCPUs (Intel Xeon), summing to 2.6 min.", "r²SCAN single point, 9 runs: from 13 s (14 atoms, 162 k-points, spin-polarised, light settings) to 30 s (14 atoms, 480 k-points) on 16 vCPUs, summing to 3.0 min.", "r²SCAN relaxation (14 atoms, 192 k-points, 7 steps): 11 s on 16 vCPUs (AMD EPYC).", "r²SCAN single point with band energies (14 atoms, 216 k-points, bands at 316 k-points): 13 s on 16 vCPUs (AMD EPYC).", "Together these used 65 vCPU-minutes."]}}